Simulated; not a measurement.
{"formula": "Ba3Si4P6", "space_group": "P2_1/m", "property": "relaxed structure and formation energy", "method": {"name": "r²SCAN", "program": "dft", "known_error": "On compounds other than oxides and halides in our tests, it missed measured formation enthalpies by 0.06 eV per atom and volumes by 1.6% on average. Its competing phases and elements may have used one too. Put on one zero, their energies agreed within 0.13 meV per atom in nine of ten, but about one magnetic run in fifty ended in another state."}, "notes": ["A learned potential took the relaxation's first steps, and DFT finished it. No distortion of lower symmetry was looked for, except any that an order of spins or orbitals brings, so the crystal may be unstable against one.", "The hull is built from a list of measured and predicted phases of these elements, in the same method. Most of those were relaxed by a learned potential and then loosely by DFT, which in a few left the potential's cell as it was.", "A label such as Ba1 counts that element's sites, in the structure's order.", "The formation energy is relative to bcc Ba, diamond Si and black P (measured enthalpies usually start from red P or else from white P, which lies higher).", "Our list of phases has no other structure of this formula, so none was compared."], "caution": "Some of these results are doubtful; see the notes after them.", "values": {"formation_energy_eV_per_atom": -0.816, "energy_above_hull_meV_per_atom": 0, "cohesive_energy_eV_per_atom": 4.29, "band_gap_eV": 0.69, "gap_is_direct": true, "least_direct_gap_eV": 0.69, "density_g_per_cm3": 3.72, "volume_Å3_per_atom": 24.36, "magnetic_order": "none", "dimensions_of_bonding": 3, "is_polar": false, "nearest_neighbours_Å": {"Si–P": 2.24, "Ba–P": 3.18}, "neighbours": {"Ba1": "8 P (4 at 3.30 and 4 at 3.40 Å) [BaP₈ cube]", "Ba2": "8 P (1 at 3.28, 5 at 3.29 and 2 at 3.73 Å)", "Ba3": "8 P at 3.18 to 3.71 Å", "Si1 and Si2": "4 P at 2.24 to 2.32 Å [SiP₄ tetrahedron]", "Si3": "2 P at 2.24 Å and 2 Si at 2.37 and 2.52 Å", "P1 and P2": "2 Si at 2.29 to 2.32 Å (110° apart) and 4 Ba (2 at 3.18 to 3.29 and 2 at 3.71 to 3.73 Å)", "P3 and P4": "2 Si at 2.24 Å (94° apart) and 4 Ba at 3.29 to 3.40 Å"}, "shortest_distances_of_other_pairs_Å": {"Ba–Ba": 3.67, "Ba–Si": 3.82}, "lowest_mixture_of_other_formulas": [{"formula": "BaSiP2", "space_group": "C2/c", "share_of_atoms": 0.615, "formation_energy_eV_per_atom": -0.882, "structure_is_from": "Alexandria"}, {"formula": "BaSi2P2", "space_group": "P4_2mc", "share_of_atoms": 0.385, "formation_energy_eV_per_atom": -0.709, "structure_is_by_analogy": true}], "energy_above_that_mixture_meV_per_atom": -1}, "measured": ["Measured at an unlisted temperature: a = 7.527 Å, b = 7.281 Å, c = 11.537 Å and β = 99.41° (Zeitschrift für Naturforschung B 39, 864, 1984; COD 7223824). The relaxed volume is 1.6% larger. In the measured cell, the relaxed fractional coordinates put every atom within 0.02 Å of its measured place.", "Measured: volume 23.99 Å³/atom (diffraction)."], "structure": {"cell": {"a": 7.548, "b": 7.334, "c": 11.597, "beta": 99.36}, "sites": [["Ba", "2e", 0.0016, 0.25, 0.0062], ["Ba", "2e", 0.4124, 0.25, 0.6481], ["Ba", "2e", 0.9083, 0.25, 0.6371], ["Si", "2e", 0.3228, 0.25, 0.2974], ["Si", "2e", 0.8261, 0.25, 0.2974], ["Si", "4f", 0.4773, 0.5785, 0.9097], ["P", "2e", 0.1036, 0.25, 0.413], ["P", "2e", 0.6031, 0.25, 0.4133], ["P", "4f", 0.2024, 0.5022, 0.8178], ["P", "4f", 0.2936, 0.0023, 0.1822]], "relaxed_in": "r²SCAN", "before_relaxation": {"source": "a measured one from the Crystallography Open Database", "space_group": "P2_1/m", "cell": {"a": 7.527, "b": 7.281, "c": 11.537, "beta": 99.41}, "sites": [["Ba", "2e", 0.0014, 0.25, 0.0059], ["Ba", "2e", 0.4123, 0.25, 0.647], ["Ba", "2e", 0.9081, 0.25, 0.6368], ["Si", "2e", 0.3211, 0.25, 0.2976], ["Si", "2e", 0.8264, 0.25, 0.2974], ["Si", "4f", 0.477, 0.5783, 0.909], ["P", "2e", 0.1041, 0.25, 0.4147], ["P", "2e", 0.6027, 0.25, 0.4135], ["P", "4f", 0.2009, 0.5004, 0.8177], ["P", "4f", 0.2924, 0.0004, 0.1821]]}}, "notes_on_the_results": {"notes": ["With a gap as narrow as this crystal's, r²SCAN can put the wrong valley lowest, as it does in Ge.", "Through its 8 P, Ba1 shares faces with 3 Ba, edges with 4 Ba and 2 Si, and corners with 4 Ba and 12 Si. Through its 8 P, Ba2 shares faces with 2 Ba, edges with 6 Ba and 7 Si, and corners with 6 Ba and 2 Si. Through its 8 P, Ba3 shares faces with 3 Ba, edges with 6 Ba and 5 Si, and corners with 2 Ba and 6 Si. Through their 4 P, Si1 and Si2 each share edges with 6 Ba, and corners with 4 Ba and 4 Si (Si–P–Si 94 to 110°). Through its 2 P, Si3 shares an edge with 1 Ba, and corners with 6 Ba and 2 Si (Si–P–Si 94°).", "The relaxed crystal is itself among the listed phases, one from the Materials Project, and the Materials Project or the COD lists a sample in its space group.", "No moments survive from a start with parallel spins.", "The band gap is direct, at the zone-boundary point k = (0, 0, 0.5). Here k is in the reciprocal axes of the conventional cell.", "At its size, the gap in r²SCAN is typically 20 to 40% too narrow, by our tests, and can be under half the real one."]}, "run_times": {"relaxation_and_ground_state": ["The learned potential PET-MAD, first guess at the structure, which DFT may not use (26 atoms): 14 s on 4 vCPUs (AMD EPYC).", "r²SCAN single point, 2 runs (26 atoms): 9 s (18 k-points, spin-polarised) and 13 s (60 k-points) on 16 vCPUs (AMD EPYC).", "r²SCAN relaxation (26 atoms, 36 k-points, 7 steps): 15 s on 16 vCPUs (AMD EPYC).", "r²SCAN single point with band energies, 2 runs (26 atoms, 36 k-points): 10 s (bands at 5 k-points) and 26 s (bands at 96 k-points) on 16 vCPUs (AMD EPYC).", "Together these used 20 vCPU-minutes."]}}